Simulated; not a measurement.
{"formula": "NiPd4Zn3", "space_group": "P4/mmm", "property": "optical response and colour of a metal", "method": {"name": "r²SCAN", "program": "dft", "known_error": "In our tests on 21 metals, its reflectance near 633 nm missed the measured one by 4 percentage points in the median, but by 19 to 28 in copper, TiN and AuAl₂, and in an earlier test by 38 in VN."}, "notes": ["The spectrum is that of independent particles, without local fields or spin–orbit coupling. The free electrons' damping isn't calculated, but taken as 0.1 eV. The transitions between bands are smeared by 0.1 eV, and their lifetimes, which would smooth peaks and dips, are left out.", "A reflectance is a flat surface's at normal incidence, and the colour is that of its mirror reflection in daylight. They and ε are means over polarisations. The film is free-standing and has that mean ε, and the sunlight is AM1.5G. The sphere is far smaller than the wavelength, and a value for a range is a mean over photon energy.", "These are the figures of the magnetic order that is given, and can change much with that order. The plasma energy and colour can be far off if the moments are false.", "The lowest plasmon is taken as the first energy at which ε₁ rises through zero with an ε₂ under 2, or under 5 if that zero is sharp.", "The remaining notes are on the crystal's structure and ground state.", "r²SCAN can give a metal moments that are too large, or that the real one lacks, and can choose the wrong order."], "structure": {"cell": {"a": 4.313, "c": 5.856}, "sites": [["Ni", "1a", 0, 0, 0], ["Pd", "4i", 0, 0.5, 0.248], ["Zn", "1b", 0, 0, 0.5], ["Zn", "1c", 0.5, 0.5, 0], ["Zn", "1d", 0.5, 0.5, 0.5]], "relaxed_in": "r²SCAN", "starting_structure": "a calculated one from the Alexandria database"}, "values": {"unscreened_plasma_energy_of_free_electrons_eV": 4.66, "least_unscreened_plasma_energy_over_polarisations_eV": 4.46, "polarisation_of_plasmon_and_onset": "none, as they are those of the mean ε", "lowest_plasmon_eV": null, "interband_onset_eV": null, "reflectance_percent": {"450 nm": 55, "550 nm": 58, "633 nm": 59, "650 nm": 59}, "permittivity_at_633_nm": {"ε1": -5.3, "ε2": 19}, "interband_ε2": {"0.5 eV": 63, "0.75 eV": 52, "1 eV": 38, "1.25 eV": 26, "1.5 eV": 23, "2 eV": 18, "3 eV": 10, "5 eV": 6.1}, "plasmonic_quality_−ε1/ε2_at_633_nm": 0.28, "colour_CIELAB": {"L*": 81, "a*": -1, "b*": 2, "C*": 2}, "sunlight_absorbed_by_an_opaque_piece_percent": 37, "daylight_through_a_10_nm_film_percent": 25, "width_of_hyperbolic_range_eV": 0.0, "absorption_of_a_small_sphere_in_water_um2_per_um3": {"400 to 700 nm": 19, "700 to 1350 nm": 5.2}, "mean_interband_ε2_from_800_to_2500_nm": 39}, "ground_state": {"method": "r²SCAN", "program": "dft", "energy_above_hull_meV_per_atom": 37, "magnetic_order": "ferromagnetic"}, "notes_on_the_results": {"notes": ["The free electrons' plasma energy is 4.66 eV (4.8 across c and 4.5 along c). The mean ε₁ first rises through zero at 4.69 eV, but with an ε₂ of 5.5 that is too damped to count as a plasmon. The mean ε has no plasmon up to 24 eV.", "The mean ε₂ of the transitions between bands is already over 1 at 0.3 eV, the lowest energy that is looked at, so no onset is given.", "The absorption of a small sphere of it in water has no strong, clear peak between 0.5 and 5 eV, but rises to 64 μm² per μm³ by 5 eV. The sphere's plasmon needs ε₁ near −3.5 and a small ε₂.", "From 5.90 eV to 6.26 eV, ε₁ is negative for one polarisation and positive for another, and that is the widest of several such stretches. But to count as hyperbolic it has to be larger in size than ε₂ in both, and no such range is 0.05 eV wide. Within that stretch it comes nearest at 6.20 eV, where ε is −0.17 + 4.8i across c and 0.17 + 4.8i along c."]}, "run_times": {"this_property": ["r²SCAN single point with independent-particle optics (8 atoms, 768 k-points, 384-point k-mesh for the optics, 128 bands, k·p interpolation between the k-points, spin-polarised): 2.5 min on 4 vCPUs (AMD EPYC)."]}}